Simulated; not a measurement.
{"formula": "La2MgFeC", "space_group": "P4/mmm", "property": "optical response and colour of a metal", "method": {"name": "r²SCAN", "program": "dft", "known_error": "In our tests on 21 metals, its reflectance near 633 nm missed the measured one by 4 percentage points in the median, but by 19 to 28 in copper, TiN and AuAl₂, and in an earlier test by 38 in VN."}, "notes": ["The spectrum is that of independent particles, without local fields or spin–orbit coupling. The free electrons' damping isn't calculated, but taken as 0.1 eV. The transitions between bands are smeared by 0.1 eV, and their lifetimes, which would smooth peaks and dips, are left out.", "A reflectance is a flat surface's at normal incidence, and the colour is that of its mirror reflection in daylight. They and ε are means over polarisations. The film is free-standing and has that mean ε, and the sunlight is AM1.5G. The sphere is far smaller than the wavelength, and a value for a range is a mean over photon energy.", "These are the figures of the magnetic order that is given, and can change much with that order. The plasma energy and colour can be far off if the moments are false. r²SCAN misplaces the f levels of La, so the transitions from or to them are unreliable.", "The lowest plasmon is taken as the first energy at which ε₁ rises through zero with an ε₂ under 2, or under 5 if that zero is sharp. The strongest peak of energy loss can lie far higher. Over 8 eV ε₁ often grazes zero, so the plasmon can be many eV wide, and another zero could have counted. Its energy hasn't been tested against measurement.", "The remaining notes are on the crystal's structure and ground state.", "r²SCAN puts the magnetic metals Cr, Fe and Co too low in energy beside many of their compounds, so one that has been made can seem unstable, most of all where that element is among its competing phases.", "r²SCAN can give a metal moments that are too large, or that the real one lacks, and can choose the wrong order."], "structure": {"cell": {"a": 5.47, "c": 3.799}, "sites": [["La", "2e", 0, 0.5, 0.5], ["Mg", "1a", 0, 0, 0], ["Fe", "1c", 0.5, 0.5, 0], ["C", "1d", 0.5, 0.5, 0.5]], "relaxed_in": "r²SCAN", "starting_structure": "a calculated one from the Alexandria database"}, "values": {"unscreened_plasma_energy_of_free_electrons_eV": 2.22, "least_unscreened_plasma_energy_over_polarisations_eV": 1.87, "polarisation_of_plasmon_and_onset": "across c", "lowest_plasmon_eV": 12.51, "interband_onset_eV": null, "reflectance_percent": {"450 nm": 54, "550 nm": 52, "633 nm": 53, "650 nm": 54}, "permittivity_at_633_nm": {"ε1": -1.6, "ε2": 17}, "interband_ε2": {"0.5 eV": 80, "0.75 eV": 46, "1 eV": 26, "1.25 eV": 19, "1.5 eV": 21, "2 eV": 17, "3 eV": 9.8, "5 eV": 5.2}, "plasmonic_quality_−ε1/ε2_at_633_nm": 0.1, "colour_CIELAB": {"L*": 78, "a*": 0, "b*": -1, "C*": 1}, "sunlight_absorbed_by_an_opaque_piece_percent": 44, "daylight_through_a_10_nm_film_percent": 27, "width_of_hyperbolic_range_eV": 0.0, "absorption_of_a_small_sphere_in_water_um2_per_um3": {"400 to 700 nm": 19, "700 to 1350 nm": 6.5}, "mean_interband_ε2_from_800_to_2500_nm": 34}, "ground_state": {"method": "r²SCAN", "program": "dft", "energy_above_hull_meV_per_atom": 92, "magnetic_order": "antiferromagnetic"}, "notes_on_the_results": {"notes": ["The free electrons' plasma energy is 2.22 eV (2.4 across c and 1.9 along c). The plasmon is given for light polarised across c, where the crystal conducts best. That polarisation's ε₁ first rises through zero at 0.29 eV, but with an ε₂ of 92 that is too damped to count as a plasmon. The lowest zero that is sharp, or has little loss, is the plasmon at 12.51 eV. By axis, the lowest plasmons are: none under 8 eV (a zero at 0.29 eV is too damped) across c and 6.88 eV (a zero at 0.12 eV is too damped) along c.", "Up to 8 eV, the mean ε₂ of the transitions between bands has a local peak of 3.8 at 7.3 eV. For light polarised across c, the ε₂ of the transitions between bands is already over 1 at 0.3 eV, the lowest energy that is looked at, so no onset is given. A clear window, in which it stays under 1 just above the plasmon, is looked for only where the plasmon lies under 5 eV.", "At 633 nm, depending on the polarisation, it reflects 51% across c and 57% along c, a contrast of 6 points.", "The absorption of a small sphere of it in water has no strong, clear peak between 0.5 and 5 eV, but rises to 87 μm² per μm³ by 5 eV. The sphere's plasmon needs ε₁ near −3.5 and a small ε₂.", "From 0.73 eV to 1.28 eV, ε₁ is negative for one polarisation and positive for another, and that is the widest of several such stretches. But to count as hyperbolic it has to be larger in size than ε₂ in both, and no such range is 0.05 eV wide. Within that stretch it comes nearest at 1.21 eV, where ε is −3.6 + 13i across c and 7.2 + 29i along c."]}, "run_times": {"this_property": ["r²SCAN single point with independent-particle optics (10 atoms, 392 k-points, 196-point k-mesh for the optics, 176 bands, k·p interpolation between the k-points, spin-polarised): 84 s on 16 vCPUs (Intel Xeon)."]}}